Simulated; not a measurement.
{"formula": "TlCd2NpO6", "space_group": "R3", "property": "electric field gradients and quadrupole couplings", "method": {"name": "r²SCAN", "program": "dft", "known_error": "In our tests on 74 crystals, 83 quadrupole couplings of various elements lay typically 10% from the measured ones, and within 25% four times in five, though small ones can be far off."}, "notes": ["The gradients are for atoms at rest. Vzz is the tensor's principal value of largest size. A coupling is the size of eQVzz/h, for the isotope's tabulated quadrupole moment Q (Stone, IAEA, INDC(NDS)-0833, 2021). A site's number counts its element's sites in the structure's order.", "Spin–orbit coupling is left out, which can move the gradients at and beside Tl and Np. In our tests it moved some heavy elements' by next to nothing, and Bi's in Bi₂Se₃ by over half.", "We haven't compared a gradient at Tl with measurement, so the known error doesn't cover it.", "The remaining notes are on the crystal's structure and ground state.", "Where empty 5f levels set the gap, that in r²SCAN can be far narrower than a hybrid functional's, and we haven't tested it against measurement.", "With spin–orbit coupling a gap in r²SCAN is usually too narrow, so it needn't be nearer the real one than the gap without."], "caution": "Some of these results are doubtful; see the notes after them.", "structure": {"cell": {"a": 5.816, "c": 15.953}, "sites": [["Tl", "3a", 0, 0, 0], ["Cd", "3a", 0, 0, 0.2057], ["Cd", "3a", 0, 0, 0.7299], ["Np", "3a", 0, 0, 0.5269], ["O", "9b", 0.013, 0.3063, 0.461], ["O", "9b", 0.0911, 0.7159, 0.2734]], "relaxed_in": "r²SCAN", "starting_structure": "a calculated one from the Alexandria database"}, "values": {"sites": {"Tl": {"Vzz_1e21_V_per_m2": 8.47, "asymmetry": 0.0}, "Cd1": {"Vzz_1e21_V_per_m2": 4.66, "asymmetry": 0.0}, "Cd2": {"Vzz_1e21_V_per_m2": 1.52, "asymmetry": 0.0}, "Np": {"Vzz_1e21_V_per_m2": null}, "O1": {"Vzz_1e21_V_per_m2": -3.75, "asymmetry": 0.84, "Vzz_axis": "at 87° to its shortest bond (to Np)", "isotope": "17O", "quadrupole_coupling_size_MHz": 2.32, "highest_NQR_line_MHz": 0.63}, "O2": {"Vzz_1e21_V_per_m2": -2.41, "asymmetry": 0.26, "Vzz_axis": "at 83° to its shortest bond (to Np)", "isotope": "17O", "quadrupole_coupling_size_MHz": 1.49, "highest_NQR_line_MHz": 0.441}}}, "ground_state": {"method": "r²SCAN", "program": "dft", "energy_above_hull_meV_per_atom": 138, "magnetic_order": "none"}, "notes_on_the_results": {"notes": ["In 10²¹ V/m², Vzz comes out as +0.1 (asymmetry 0.00) at Np. That isn't given as a value, since the f shell may be partly filled, and this calculation can't be relied on for which of its orbitals are filled.", "By Löwdin's projections, O1's p orbital along the axis of Vzz holds 1.68 electrons, and the two across it 1.60 each on average; O2's p orbital along the axis of Vzz holds 1.65 electrons, and the two across it 1.59 each on average. These counts move charge from anions to cations, so they compare only between sites with like neighbours, and to about 0.03 electron. In our tests an imbalance of under 0.2 electron followed the gradient poorly.", "Where the asymmetry is near 1, Vzz's sign and axis say little."]}, "run_times": {"this_property": ["r²SCAN single point with electric field gradients (10 atoms, 320 k-points): 31 s on 4 vCPUs (Intel Xeon).", "r²SCAN single point (10 atoms, 320 k-points): 25 s on 4 vCPUs (Intel Xeon).", "Together these used 3.7 vCPU-minutes."]}}